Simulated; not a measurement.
{"formula": "PrVGe3", "space_group": "P6_3/mmc", "property": "orbital make-up of the electronic states", "method": {"name": "r²SCAN, with Löwdin's projections of the states", "program": "our DFT code", "known_error": "In our tests on 61 crystals, our DFT code and VASP agreed within 0.05 eV on a centre and 1 point on a share nine times in ten, but another choice of orbitals often changes a share by 10 to 60% of itself, and typically moves a centre by 0.1 eV, or by 0.3 for an early metal's d and 0.7 for a metal's p."}, "notes": ["Our DFT code projects the states on free atoms' orbitals, made orthogonal by Löwdin's method, and our own script averages over energy, so counts and shares are approximate.", "A shell's centre is the mean energy of the middle 80% of its filled states, over all its element's atoms, and its marks are the means around their 10% and 90% points. Its count includes its share of the bonds, so a formally empty shell has one too.", "Energies are from the Fermi level, and states are counted down to −17 eV. A shell may have gaps between its marks, so its centre is a mean and needn't be a level. Weight in a distant band can pull a mark far out, and the centre too.", "Densities of states are of both spins, and are converged to about 5%, except beside narrow peaks and in dips. Those at the Fermi level are averaged over about 0.1 eV, so beside a steep edge they take in its tail.", "The rest of the states lies in shells that aren't named, such as most elements' outer s, or in no orbital, as between the atoms. Most metals' empty p shells aren't projected on, so their neighbours' counts and shares take in part of that weight.", "The d shell of Pr is wide enough to take in part of the neighbours' states, so its weight in the filled states and at the Fermi level can be too high.", "The remaining notes are on the crystal's structure and ground state.", "Pr is calculated as trivalent, with its 4f electrons held in the core, so their moment and levels are left out. Its PAW file is pslibrary's, regenerated with an added f projector that was set by agreement with VASP.", "r²SCAN can give a metal moments that are too large, or that the real one lacks, and can choose the wrong order."], "values": {"filled_shells": {"Pr 5d": {"electrons_per_atom": 2.2, "centre_eV": -3.35, "lower_mark_eV": -8.8, "upper_mark_eV": -1.0}, "V 3d": {"electrons_per_atom": 4.0, "centre_eV": -1.62, "lower_mark_eV": -4.3, "upper_mark_eV": -0.3}, "Ge 4s": {"electrons_per_atom": 1.4, "centre_eV": -8.83, "lower_mark_eV": -11.4, "upper_mark_eV": -5.4}, "Ge 4p": {"electrons_per_atom": 2.8, "centre_eV": -3.12, "lower_mark_eV": -7.3, "upper_mark_eV": -1.0}}, "states_at_the_fermi_level_per_eV_per_atom": 0.14, "mean_states_per_eV_per_atom_in_ranges_from_the_fermi_level": {"−1.5 to 0 eV": 0.59, "−0.3 to 0 eV": 0.45, "0 to 0.3 eV": 0.069, "0 to 1.5 eV": 0.47}, "shares_at_the_fermi_level_percent": {"V 3d": 63, "Ge 4p": 25, "Pr 5d": 8, "Ge 4s": 1, "the rest": 3}, "states_at_the_fermi_level_per_eV_per_atom_of_its_element": {"Pr 5d": 0.057, "V 3d": 0.45, "Ge 4s": 0.002, "Ge 4p": 0.059}}, "structure": {"cell": {"a": 6.236, "c": 5.776}, "sites": [["Pr", "2c", "1/3", "2/3", 0.25], ["V", "2a", 0, 0, 0], ["Ge", "6h", 0.803, 0.606, 0.25]], "relaxed_in": "r²SCAN", "starting_structure": "a calculated one from the Materials Project"}, "ground_state": {"method": "r²SCAN", "program": "our DFT code", "energy_above_hull_meV_per_atom": 0, "magnetic_order_without_4f_moments": "antiferromagnetic"}, "notes_on_the_results": {"notes": ["Within 1.5 eV of the Fermi level the density of states, per eV and atom and averaged over about 0.1 eV, is highest (0.99) at the upper end of that range. Within 1.5 eV of the Fermi level it is lowest (0.070) at +0.15 eV."]}, "run_times": {"this_property": ["Our DFT code, r²SCAN single point with density of states (10 atoms, 294 k-points, 12×12×12 k-mesh for the density of states, spin-polarised): 36 s on 16 vCPUs (AMD EPYC)."]}}